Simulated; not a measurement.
{"formula": "AgInTe2", "space_group": "I-42d", "property": "relaxed structure and ground state", "method": {"name": "B3LYP", "program": "dft", "in_general": "The crystal is relaxed with density functional theory in a plane-wave PAW code, using B3LYP, a hybrid functional that was fitted to molecules, with a fifth of exact exchange, with spin. DFT starts from a learned potential's guess (PET-MAD or PET-OMat) where that lies near the starting structure, and from the starting structure too where the guess goes far. A few collinear magnetic orders are tried wherever a moment survives, and the relaxation keeps the starting symmetry unless such an order lowers it. All this is at 0 K, for perfectly ordered crystals, without zero-point energy, spin–orbit coupling, a Hubbard U or long-range dispersion forces. Here r²SCAN relaxes each crystal first and searches its magnetic orders. B3LYP then relaxes it again on a coarser k-mesh, and its energy is corrected to the usual mesh by the change that r²SCAN shows between the two. In HSE06, where we tested it, that leaves an error of about 2 meV per atom in an insulator, and up to 20 in a metal. Where both functionals give a crystal no moments and a gap of over 0.15 eV, and r²SCAN shows that the coarser mesh displaces its structure, that is corrected in the same way.", "caveats": ["Spin–orbit coupling, which is left out, may narrow this gap. In our tests on 257 tellurides, pooled over methods from PBE and r²SCAN to hybrids and G₀W₀, it took 0.2 eV off the gap in the median, and up to 0.6."]}, "values": {"volume_Å3_per_atom": 36.23, "density_g_per_cm3": 5.48, "formation_energy_eV_per_atom": -0.467, "band_gap_eV": 1.03, "least_direct_gap_eV": 1.03, "magnetic_order": "none"}, "structure": {"cell": {"a": 6.661, "c": 13.063}, "sites": [["Ag", "4a", 0, 0, 0], ["In", "4b", 0, 0, 0.5], ["Te", "8d", 0.2524, 0.25, 0.125]], "relaxed_in": "B3LYP", "starting_structure": "a measured one from the Crystallography Open Database", "before_relaxation": {"space_group": "I-42d", "cell": {"a": 6.467, "c": 12.633}, "sites": [["Ag", "4a", 0, 0, 0], ["In", "4b", 0, 0, 0.5], ["Te", "8d", 0.2618, 0.25, 0.125]]}}, "measured": ["Measured at an unlisted temperature: a = 6.467 Å and c = 12.633 Å (Kasiviswanathan et al., Journal of Materials Science Letters, 1986; COD 1509412). The relaxed volume is 9.7% larger. In the measured cell, the relaxed fractional coordinates put every atom within 0.07 Å of its measured place."], "notes_on_the_results": {"notes": ["Relaxed AgInTe₂: space group I-42d, 8 atoms in the primitive cell, 36.23 Å³ per atom, 5.48 g/cm³", "Neighbours: Ag has 4 Te at 2.87 Å [AgTe₄ tetrahedron]. In has 4 Te at 2.86 Å [InTe₄ tetrahedron]. Te has 2 In at 2.86 Å and 2 Ag at 2.87 Å.", "Formation energy: −0.467 eV per atom, from fcc Ag (space group Fm-3m), tetragonal In (space group I4/mmm) and trigonal Te (space group P3_121).", "Magnetism: no moments. No lower state with moments came from a search in r²SCAN, or from a start with high spins in B3LYP.", "r²SCAN had relaxed the crystal to 34.11 Å³ per atom.", "Band gap (B3LYP): 1.03 eV, direct, at Γ. Spin–orbit coupling, which is left out, may narrow this gap. In our tests on 257 tellurides, pooled over methods from PBE and r²SCAN to hybrids and G₀W₀, it took 0.2 eV off the gap in the median, and up to 0.6. On this structure r²SCAN's gap is 0.46 eV, and direct."]}, "run_times": {"this_calculation": ["r²SCAN single point, 5 runs (8 atoms): from 6 s (32 k-points) to 28 s (32 k-points, spin-polarised) on 4 vCPUs, summing to 65 s.", "r²SCAN relaxation (8 atoms, 75 k-points, 4 steps): 35 s on 4 vCPUs (Intel Xeon 6975P-C).", "B3LYP single point, 5 runs (8 atoms): from 41 s (75 k-points) to 86 s (32 k-points, spin-polarised) on 16 vCPUs, summing to 6.1 min.", "PBEsol+U single point (8 atoms, 16 k-points, spin-polarised): 6 s on 4 vCPUs (AMD EPYC).", "B3LYP relaxation (8 atoms, 32 k-points, 5 steps): 3.0 min on 16 vCPUs (AMD EPYC).", "r²SCAN single point with band energies, 2 runs (8 atoms, 75 k-points): 9 s (bands at 3 k-points) and 30 s (bands at 61 k-points) on 4 vCPUs (AMD EPYC).", "Together these used 2.6 vCPU-hours."]}}